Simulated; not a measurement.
{"formula": "AcMg3P3", "space_group": "R-3", "property": "effective masses", "method": {"name": "r²SCAN+rVV10 without spin–orbit coupling or phonons, as the bare bands' conductivity masses, averaged over each edge's carriers at 300 K", "program": "The DFT code and BoltzTraP2 26.3.1", "known_error": "In our tests against HSE06 with spin–orbit coupling, r²SCAN's mean masses were 8% off for the electrons of 12 semiconductors and 13% off for the holes of nine, which were mostly too light."}, "notes": ["A carrier's mass is the harmonic mean over directions.", "The distance to the next band is the least at one k-point, among the states within 0.1 eV of the edge.", "Spin–orbit coupling on its heavy atoms can change the masses markedly.", "Coordinates of k are in the reciprocal axes of the conventional cell.", "The remaining notes are on the crystal's structure and ground state.", "The gap in r²SCAN+rVV10 is typically 20 to 30% too narrow, by our tests."], "structure": {"cell": {"a": 7.454, "c": 21.722}, "sites": [["Ac", "6c", 0, 0, 0.1668], ["Mg", "18f", 0.0074, 0.3165, 0.6227], ["P", "18f", 0.0042, 0.3518, 0.4105]], "relaxed_in": "r²SCAN+rVV10", "starting_structure": "a calculated one from the Alexandria database"}, "values": {"electron_mass_mₑ": 0.53, "electron_masses_by_direction_mₑ": {"in the ab plane": 0.37, "along c": 3.4}, "electron_density_of_states_mass_mₑ": 2.4, "effective_density_of_conduction_states_at_300_K_per_cm3": 9.1e+19, "conduction_bottom_at": "zone-boundary point k = (0, 0.5, 1)", "distance_to_the_next_conduction_band_eV": 0.45, "hole_mass_mₑ": 0.72, "hole_masses_by_direction_mₑ": {"in the ab plane": 1.4, "along c": 0.37}, "hole_density_of_states_mass_mₑ": 0.86, "effective_density_of_valence_states_at_300_K_per_cm3": 2e+19, "valence_top_at": "Γ", "distance_to_the_next_valence_band_eV": 0.02}, "ground_state": {"method": "r²SCAN+rVV10", "program": "dft", "energy_above_hull_meV_per_atom": 39, "magnetic_order": "none"}, "run_times": {"this_property": ["r²SCAN+rVV10 single point with band energies, 6 runs (14 atoms, 3×3×3 k-mesh): from 22 s (bands at 35 k-points) to 50 s (bands at 320 k-points) on 16 vCPUs (Intel Xeon), summing to 3.7 min.", "r²SCAN+rVV10 single point with band energies (14 atoms, 3×3×3 k-mesh, bands at 1 k-point): 41 s on 4 vCPUs (Intel Xeon).", "BoltzTraP2, band interpolation and Boltzmann transport (14 atoms, 8 bands, 789 irreducible k-points): 29 s on 4 vCPUs (AMD EPYC).", "Together these used 64 vCPU-minutes."]}}